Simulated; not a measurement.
{"series": "Adatoms on monolayer GaTe", "what_changes": "what is put in", "about": "These values are gathered from the members' own records, and the series may have further members that aren't given here. A pair of members is compared in the methods that have both. The methods disagree on it if two put it in opposite orders, each by more than any stated margin, and it's otherwise too close to tell if one is within that margin. Signs are counted likewise. A percentage is null where the mean size is within the margin. Agreement between methods doesn't show that they're right.", "quantities": [{"quantity": "the neutral defect's formation energy, with every element from its own phase, in eV", "methods_and_checks": ["Plane-wave DFT, of single defects or pairs in free-standing monolayers, in cells of 72 to 252 sites at Γ, with no spin–orbit coupling. Each charge's lowest shape and spin was searched for, and charged cells are corrected to a lone defect. HSE06, r²SCAN+rVV10 and rev-vdW-DF2 are relaxed on their own lattices. The screened hybrid, whose exact exchange follows the sheet's screening, is a single point on HSE06's structure. X_Y is X on a site of Y, v a vacancy, ad an adatom and i an interstitial. The levels missed their lab check, by about 15% of the gap against 12 that were measured on substrates, and ordered those no better than chance. HSE06's type of doping was right in 24 of 26 cases. No formation energy was checked against a measurement."], "members": [{"member": "H_ad", "note": "At the charge 0 the same atoms were 0.2 eV lower as another defect, in HSE06, which isn't counted.", "HSE06": 1.85, "r²SCAN+rVV10": 1.78, "rev-vdW-DF2": 1.67}, {"member": "Li_ad", "note": "A carrier spreads over the cell, so this value depends on the cell's size. In r²SCAN+rVV10 it moves by +0.16 eV from Γ to the zone's boundary.", "HSE06": 0.43, "r²SCAN+rVV10": 0.31, "rev-vdW-DF2": 0.06}, {"member": "C_ad", "note": "At the charge 0 the same atoms were 1.7 eV lower as another defect, in HSE06, which isn't counted.", "HSE06": 5.53, "r²SCAN+rVV10": 5.43, "rev-vdW-DF2": 5.04}, {"member": "N_ad", "note": "At the charge 0 the same atoms were 0.8 eV lower as another defect, in HSE06, which isn't counted.", "HSE06": 3.5, "r²SCAN+rVV10": 3.23, "rev-vdW-DF2": 3.11}, {"member": "O_ad", "note": "At the charge 0 the same atoms were 1.6 eV lower as another defect, in HSE06, which isn't counted.", "HSE06": -0.54, "r²SCAN+rVV10": -0.72, "rev-vdW-DF2": -0.82}, {"member": "F_ad", "note": "In HSE06 the neutral adatom has moved one of the sheet's atoms 1.7 Å off its site, so this isn't a plain adatom's value. At the charge 0 the same atoms were 0.3 eV lower as another defect, in HSE06, which isn't counted.", "HSE06": -1.51, "r²SCAN+rVV10": -1.59, "rev-vdW-DF2": -1.59}, {"member": "Na_ad", "note": "A carrier spreads over the cell, so this value depends on the cell's size. In r²SCAN+rVV10 it moves by +0.16 eV from Γ to the zone's boundary.", "HSE06": 0.28, "r²SCAN+rVV10": 0.1, "rev-vdW-DF2": -0.09}, {"member": "Al_ad", "note": "At the charge 0 the same atoms were 0.8 eV lower as another defect, in HSE06, which isn't counted.", "HSE06": 2.54, "r²SCAN+rVV10": 2.65, "rev-vdW-DF2": 2.02}, {"member": "Cl_ad", "note": "In HSE06 the neutral adatom has moved one of the sheet's atoms 1.8 Å off its site, so this isn't a plain adatom's value. At the charge 0, r²SCAN+rVV10 has another shape or spin than HSE06, and rev-vdW-DF2 starts from that.", "HSE06": 0.13, "r²SCAN+rVV10": 0.0, "rev-vdW-DF2": -0.03}, {"member": "K_ad", "note": "A carrier spreads over the cell, so this value depends on the cell's size. In r²SCAN+rVV10 it moves by +0.16 eV from Γ to the zone's boundary.", "HSE06": -0.26, "r²SCAN+rVV10": -0.52, "rev-vdW-DF2": -0.63}, {"member": "Ni_ad", "note": "Its reservoir is a metal that HSE06 suits poorly. At the charge 0 the same atoms were 0.5 eV lower as another defect, in HSE06, which isn't counted.", "HSE06": 1.51, "r²SCAN+rVV10": 1.88, "rev-vdW-DF2": 1.61}, {"member": "Cu_ad", "note": "At the charge 0 the same atoms were 0.4 eV lower as another defect, in HSE06, which isn't counted.", "HSE06": 2.2, "r²SCAN+rVV10": 2.54, "rev-vdW-DF2": 2.19}, {"member": "Ga_ad", "HSE06": 1.81, "r²SCAN+rVV10": 1.96, "rev-vdW-DF2": 1.36}, {"member": "Se_ad", "note": "At the charge 0, r²SCAN+rVV10 has another shape or spin than HSE06, and rev-vdW-DF2 starts from that.", "HSE06": 1.05, "r²SCAN+rVV10": 1.17, "rev-vdW-DF2": 1.15}, {"member": "Pd_ad", "note": "Its reservoir is a metal that HSE06 suits poorly. At the charge 0 the same atoms were 0.5 eV lower as another defect, in HSE06, which isn't counted.", "HSE06": 0.79, "r²SCAN+rVV10": 1.49, "rev-vdW-DF2": 1.36}, {"member": "In_ad", "HSE06": 1.51, "r²SCAN+rVV10": 1.57, "rev-vdW-DF2": 1.13}, {"member": "Sb_ad", "HSE06": 2.43, "r²SCAN+rVV10": 2.52, "rev-vdW-DF2": 2.56}, {"member": "Te_ad", "HSE06": 1.29, "r²SCAN+rVV10": 1.36, "rev-vdW-DF2": 1.33}, {"member": "Pt_ad", "note": "Its atoms didn't stay as named."}, {"member": "Au_ad", "note": "In HSE06 the neutral adatom has moved one of the sheet's atoms 1.6 Å off its site, so this isn't a plain adatom's value. At the charge 0 the same atoms were 0.1 eV lower as another defect, in HSE06, which isn't counted.", "HSE06": 1.99, "r²SCAN+rVV10": 2.28, "rev-vdW-DF2": 1.9}, {"member": "Bi_ad", "HSE06": 2.22, "r²SCAN+rVV10": 2.25, "rev-vdW-DF2": 2.39}], "agreement": {"margin": 0.1, "all methods": {"on_each_member's_sign": {"agree": 17, "disagree": 0, "too_close_to_tell": 3}, "on_each_pair's_order": {"agree": 171, "disagree": 10, "too_close_to_tell": 9}}, "r²SCAN+rVV10 against HSE06": {"on_each_member's_sign": {"agree": 18, "disagree": 0, "too_close_to_tell": 2}, "on_each_pair's_order": {"agree": 179, "disagree": 2, "too_close_to_tell": 9}, "mean_difference": 0.047, "mean_absolute_difference_as_percent_of_the_mean_size": 11.1, "mean_absolute_difference_in_changes_between_members_as_percent_of_their_mean_size": 15.7}, "rev-vdW-DF2 against HSE06": {"on_each_member's_sign": {"agree": 17, "disagree": 0, "too_close_to_tell": 3}, "on_each_pair's_order": {"agree": 173, "disagree": 7, "too_close_to_tell": 10}, "mean_difference": -0.152, "mean_absolute_difference_as_percent_of_the_mean_size": 15.7, "mean_absolute_difference_in_changes_between_members_as_percent_of_their_mean_size": 18.6}}}, {"quantity": "the (+1/0) level, in eV above the middle of each method's own gap"}, {"quantity": "the (0/-1) level, in eV above the middle of each method's own gap"}]}